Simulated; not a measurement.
{"formula": "HfZrTiPd4P4", "space_group": "Pm", "property": "Bader charges", "method": {"name": "r²SCAN, with Bader's analysis of the density", "program": "our DFT code", "known_error": "In our tests on over 100 crystals, our DFT code's and VASP's mean charges of an element differed by 0.01 e in the median, and by about 0.3 e at most, in perchlorates, where our DFT code's match a calculation with all the electrons."}, "notes": ["Sites are numbered by element in the order of the structure's list, and are given only where an element's atoms differ by 0.05 e or more.", "A Bader charge is not an oxidation state: in a salt it's usually smaller, and in an alloy it also counts how the atoms share the space.", "Our own script averages the atoms' charges, and gives any maximum of the density on a bond between two like atoms of a non-metal or metalloid to those atoms.", "Electrons between the atoms, as in an electride, count as an atom's unless the density has a maximum there.", "The values leave out spin–orbit coupling."], "structure": {"cell": {"a": 6.38, "b": 3.756, "c": 7.437, "beta": 91.11}, "sites": [["Hf", "1a", 0, 0, 0], ["Zr", "1b", 0.0753, 0.5, 0.372], ["Ti", "1b", 0.575, 0.5, 0.5129], ["Pd", "1a", 0.3958, 0, 0.2465], ["Pd", "1a", 0.8929, 0, 0.6287], ["Pd", "1b", 0.1896, 0.5, 0.7491], ["Pd", "1b", 0.6817, 0.5, 0.1138], ["P", "1a", 0.3118, 0, 0.5639], ["P", "1a", 0.7799, 0, 0.3158], ["P", "1b", 0.2835, 0.5, 0.0623], ["P", "1b", 0.7652, 0.5, 0.803]], "relaxed_in": "r²SCAN", "starting_structure": "a calculated one from the Open Quantum Materials Database"}, "values": {"mean_charges_e": {"Hf": 1.83, "Zr": 1.7, "Ti": 1.52, "Pd": -0.38, "P": -0.89}, "charges_of_unlike_sites_e": {"Pd1": -0.41, "Pd2": -0.45, "Pd3": -0.32, "Pd4": -0.33, "P1": -0.92, "P2": -1.09, "P3": -0.88, "P4": -0.66}, "mean_basin_volumes_Å3": {"Hf": 13.0, "Zr": 12.9, "Ti": 10.1, "Pd": 17.1, "P": 18.4}}, "ground_state": {"method": "r²SCAN", "program": "our DFT code", "energy_above_hull_meV_per_atom": 21, "magnetic_order": "none"}, "run_times": {"this_property": ["Our DFT code, r²SCAN single point with Bader charges (11 atoms, 480 k-points): 27 s on 16 vCPUs (AMD EPYC)."]}}